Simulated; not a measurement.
{"formula": "YTiPd6", "space_group": "P4/mmm", "property": "plasma frequency and Fermi velocity", "method": {"name": "r²SCAN", "program": "The DFT code and BoltzTraP2 26.3.1", "known_error": "In our tests on 28 metals, its plasma frequencies missed the measured ones by 13% in the median and were mostly too high, most of all in the magnets Fe and FeSn, at 1.7 and 2.6 times the measured."}, "notes": ["BoltzTraP2 interpolated the bands from 369 irreducible k-points. The sums over the Fermi surface are at 300 K, without spin–orbit coupling. The plasma frequency is Drude's, unscreened. All electrons are taken to have one mean free path λ, which isn't calculated. Correlations that make electrons heavier are left out."], "values": {"plasma_frequency_eV": 3.72, "rms_fermi_velocity_1e5_m_per_s": 6.12, "resistivity_times_mean_free_path_1e-16_ohm_m2": 23.4, "lowest_plasma_frequency_eV": 3.7, "highest_plasma_frequency_eV": 3.74, "resistivity_times_mean_free_path_along_best_axis_1e-16_ohm_m2": 22.8, "resistivity_times_mean_free_path_along_worst_axis_1e-16_ohm_m2": 24.5}, "structure": {"cell": {"a": 3.999, "c": 7.973}, "sites": [["Y", "1a", 0, 0, 0], ["Ti", "1b", 0, 0, 0.5], ["Pd", "1c", 0.5, 0.5, 0], ["Pd", "1d", 0.5, 0.5, 0.5], ["Pd", "4i", 0, 0.5, 0.2673]], "relaxed_in": "r²SCAN", "starting_structure": "a calculated one from the Alexandria database"}, "ground_state": {"method": "r²SCAN", "program": "dft", "energy_above_hull_meV_per_atom": 0, "magnetic_order": "none"}, "notes_on_the_results": {"notes": ["The plasma frequency is 3.70 eV in the ab plane and 3.74 along c, with a root mean square of 3.72. On their own k-mesh, these sums have 0.22 states per eV and atom at the Fermi level.", "The resistivity times λ is 22.8 × 10⁻¹⁶ Ω m² in the ab plane and 24.5 along c, with a harmonic mean of 23.4."]}, "run_times": {"this_property": ["r²SCAN single point with band energies, 2 runs (8 atoms, 384 k-points): 15 s (bands at 65 k-points) and 17 s (bands at 165 k-points) on 4 vCPUs (AMD EPYC).", "r²SCAN single point with band energies, 3 runs (8 atoms, 384 k-points): from 11 s (bands at 369 k-points) to 16 s (bands at 320 k-points) on 16 vCPUs (AMD EPYC), summing to 38 s.", "BoltzTraP2, band interpolation and Boltzmann transport, 3 runs (8 atoms, 5 bands): from 7 s (65 irreducible k-points) to 10 s (369 irreducible k-points) on 4 vCPUs (Intel Xeon), summing to 25 s.", "Together these used 14 vCPU-minutes."]}}